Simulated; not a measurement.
{"formula": "ScTiZn2", "space_group": "P4/mmm", "property": "optical response and colour of a metal", "method": {"name": "r²SCAN", "program": "dft", "known_error": "In our tests on 21 metals, its reflectance near 633 nm missed the measured one by 4 percentage points in the median, but by 19 to 28 in copper, TiN and AuAl₂, and in an earlier test by 38 in VN."}, "notes": ["The spectrum is that of independent particles, without local fields or spin–orbit coupling. The free electrons' damping isn't calculated, but taken as 0.1 eV. The transitions between bands are smeared by 0.1 eV, and their lifetimes, which would smooth peaks and dips, are left out.", "A reflectance is a flat surface's at normal incidence, and the colour is that of its mirror reflection in daylight. They and ε are means over polarisations. The film is free-standing and has that mean ε, and the sunlight is AM1.5G. The sphere is far smaller than the wavelength, and a value for a range is a mean over photon energy. The dip is the lowest clear local minimum from 390 to 750 nm, and its place is only rough.", "These are the figures of the magnetic order that is given, and can change much with that order. The plasma energy and colour can be far off if the moments are false.", "The lowest plasmon is taken as the first energy at which ε₁ rises through zero with an ε₂ under 2, or under 5 if that zero is sharp. The strongest peak of energy loss can lie far higher. Over 8 eV ε₁ often grazes zero, so the plasmon can be many eV wide, and another zero could have counted. Its energy hasn't been tested against measurement.", "The remaining notes are on the crystal's structure and ground state.", "r²SCAN can give a metal moments that are too large, or that the real one lacks, and can choose the wrong order."], "values": {"unscreened_plasma_energy_of_free_electrons_eV": 3.36, "least_unscreened_plasma_energy_over_polarisations_eV": 2.86, "polarisation_of_plasmon_and_onset": "along c", "lowest_plasmon_eV": 14.23, "interband_onset_eV": null, "reflectance_percent": {"450 nm": 53, "550 nm": 52, "633 nm": 50, "650 nm": 49}, "permittivity_at_633_nm": {"ε1": 5.6, "ε2": 20}, "dip_in_reflectance": {"wavelength_nm": 670, "reflectance_percent": 49}, "interband_ε2": {"0.5 eV": 18, "0.75 eV": 16, "1 eV": 19, "1.25 eV": 28, "1.5 eV": 21, "2 eV": 20, "3 eV": 11, "5 eV": 6.2}, "colour_CIELAB": {"L*": 77, "a*": -2, "b*": -1, "C*": 2}, "sunlight_absorbed_by_an_opaque_piece_percent": 48, "daylight_through_a_10_nm_film_percent": 22, "width_of_hyperbolic_range_eV": 0.0, "absorption_of_a_small_sphere_in_water_um2_per_um3": {"400 to 700 nm": 16, "700 to 1350 nm": 5.1}, "mean_interband_ε2_from_800_to_2500_nm": 21}, "structure": {"cell": {"a": 4.552, "c": 3.268}, "sites": [["Sc", "1a", 0, 0, 0], ["Ti", "1c", 0.5, 0.5, 0], ["Zn", "2e", 0, 0.5, 0.5]], "relaxed_in": "r²SCAN", "starting_structure": "a calculated one from the Alexandria database"}, "ground_state": {"method": "r²SCAN", "program": "dft", "energy_above_hull_meV_per_atom": 32, "magnetic_order": "antiferromagnetic"}, "notes_on_the_results": {"notes": ["The free electrons' plasma energy is 3.36 eV (2.9 across c and 4.2 along c). The plasmon is given for light polarised along c, where the crystal conducts best. That polarisation's ε₁ first rises through zero at 0.88 eV, but with an ε₂ of 8.7 that is too damped to count as a plasmon. The lowest zero that is sharp, or has little loss, is the plasmon at 14.23 eV.", "Up to 8 eV, the mean ε₂ of the transitions between bands has local peaks of 31 at 1.3 eV and 12 at 6.6 eV. For light polarised along c, the ε₂ of the transitions between bands is already over 1 at 0.3 eV, the lowest energy that is looked at, so no onset is given. A clear window, in which it stays under 1 just above the plasmon, is looked for only where the plasmon lies under 5 eV.", "At 633 nm, depending on the polarisation, it reflects 48% across c and 53% along c, a contrast of 5 points.", "Between 0.5 and 5 eV, a small sphere of it in water absorbs with its most prominent peak at 4.56 eV, where its cross-section for each volume is 61 μm² per μm³ and ε is −0.28 + 6.0i for the polarisation that absorbs most. The sphere's plasmon needs ε₁ near −3.5 and a small ε₂.", "From 0.59 eV to 0.88 eV, ε₁ is negative for one polarisation and positive for another, and that is the widest of several such stretches. But to count as hyperbolic it has to be larger in size than ε₂ in both, and no such range is 0.05 eV wide. Within that stretch it comes nearest at 0.81 eV, where ε is 13 + 23i across c and −5.2 + 8.7i along c."]}, "run_times": {"this_property": ["r²SCAN single point with independent-particle optics (8 atoms, 648 k-points, 324-point k-mesh for the optics, 109 bands, k·p interpolation between the k-points, spin-polarised): 3.0 min on 4 vCPUs (Intel Xeon)."]}}